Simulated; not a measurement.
{"formula": "MgNi7B3", "space_group": "I4_1/amd", "property": "plasma frequency and Fermi velocity", "method": {"name": "r²SCAN", "program": "The DFT code and BoltzTraP2 26.3.1", "known_error": "In our tests on 28 metals, its plasma frequencies missed the measured ones by 13% in the median and were mostly too high, most of all in the magnets Fe and FeSn, at 1.7 and 2.6 times the measured."}, "notes": ["BoltzTraP2 interpolated the bands from 851 irreducible k-points. The sums over the Fermi surface are at 300 K, without spin–orbit coupling. The plasma frequency is Drude's, unscreened. All electrons are taken to have one mean free path λ, which isn't calculated. Correlations that make electrons heavier are left out."], "structure": {"origin_choice": 2, "cell": {"a": 7.407, "c": 15.341}, "sites": [["Mg", "8e", 0, 0.25, 0.1612], ["Ni", "8c", 0, 0, 0], ["Ni", "16g", 0.1899, 0.4399, 0.875], ["Ni", "16h", 0, 0.0382, 0.726], ["Ni", "16h", 0, 0.0853, 0.4313], ["B", "8e", 0, 0.25, 0.8159], ["B", "16f", 0.2904, 0, 0]], "relaxed_in": "r²SCAN", "starting_structure": "a calculated one from the Open Quantum Materials Database"}, "values": {"plasma_frequency_eV": 2.23, "rms_fermi_velocity_1e5_m_per_s": 1.88, "resistivity_times_mean_free_path_1e-16_ohm_m2": 20.9, "lowest_plasma_frequency_eV": 2.19, "highest_plasma_frequency_eV": 2.25, "resistivity_times_mean_free_path_along_best_axis_1e-16_ohm_m2": 20.0, "resistivity_times_mean_free_path_along_worst_axis_1e-16_ohm_m2": 23.0}, "ground_state": {"method": "r²SCAN", "program": "dft", "energy_above_hull_meV_per_atom": 0, "magnetic_order": "none"}, "notes_on_the_results": {"notes": ["The plasma frequency is 2.25 eV in the ab plane and 2.19 along c, with a root mean square of 2.23. On their own k-mesh, these sums have 0.52 states per eV and atom at the Fermi level.", "The resistivity times λ is 20.0 × 10⁻¹⁶ Ω m² in the ab plane and 23.0 along c, with a harmonic mean of 20.9."]}, "run_times": {"this_property": ["r²SCAN single point with band energies, 16 runs (44 atoms, 147 k-points): from 23 s (bands at 27 k-points) to 2.2 min (bands at 284 k-points) on 16 vCPUs (AMD EPYC), summing to 20 min.", "BoltzTraP2, band interpolation and Boltzmann transport, 5 runs (44 atoms): from 4 s (14 bands, 27 irreducible k-points) to 15 s (16 bands, 851 irreducible k-points) on 4 vCPUs (AMD EPYC), summing to 33 s.", "Together these used 5.5 vCPU-hours."]}}